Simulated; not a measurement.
{"formula": "AgTaO2F2", "space_group": "P2_1/m", "property": "refractive index and optical absorption", "method": {"name": "r²SCAN by independent particles, moved to HSE06's gap, without excitons, local fields, phonons or spin–orbit coupling", "program": "dft", "known_error": "In our tests on 54 crystals with direct gaps over 1.2 eV, it missed the refractive index measured below the gap by 3% on average, while Abbe numbers were about a quarter too high, and absorption near the edge was often only half the measured."}, "notes": ["The onsets share the error of HSE06's gap. In our tests on 35 oxides of early transition metals to which it gave over 4 eV, HSE06's gap was always wider than the measured one, mostly an edge of absorption, by 1.0 eV on average.", "The remaining notes are on the crystal's structure and ground state.", "r²SCAN puts Cu's and Ag's filled d levels too high, so such a compound's gap is typically 0.8 to 1.5 eV too narrow, and can close."], "caution": "Some of these results are doubtful; see the notes after them.", "structure": {"cell": {"a": 6.184, "b": 3.795, "c": 7.375, "beta": 86.86}, "sites": [["Ag", "2e", 0.1228, 0.25, 0.3874], ["Ta", "2e", 0.3448, 0.25, 0.8616], ["O", "2e", 0.1549, 0.25, 0.6881], ["O", "2e", 0.5944, 0.25, 0.0902], ["F", "2e", 0.1421, 0.25, 1.0703], ["F", "2e", 0.6052, 0.25, 0.6981]], "relaxed_in": "r²SCAN", "starting_structure": "a calculated one from the Open Quantum Materials Database"}, "values": {"refractive_index_at_long_wavelengths": 1.84, "electronic_permittivity": 3.38, "refractive_index_at_589_nm": 1.87, "refractive_index_at_589_nm_by_polarisation": {"at 40° from a": 1.76, "along b": 1.87, "at 37° from c": 1.97}, "birefringence_at_long_wavelengths": 0.192, "birefringence_at_589_nm": 0.209, "abbe_number": 37, "onset_of_direct_absorption_at_1_per_μm_eV": 4.71, "onset_above_band_gap_eV": 0.37, "onset_of_direct_absorption_at_10_per_μm_eV": 5.59, "direct_absorption_at_589_nm_per_μm": 0, "efficiency_of_an_ideal_solar_cell_0.5_μm_thick_by_direct_absorption_percent": 0.0}, "ground_state": {"method": "r²SCAN", "program": "dft", "energy_above_hull_meV_per_atom": 19, "magnetic_order": "none"}, "notes_on_the_results": {"notes": ["Every transition is moved up by 1.35 eV, which makes the least direct gap 4.52 eV, as in HSE06. The band gap in HSE06 is 4.34 eV, and without phonons nothing is absorbed between the two.", "The transition across r²SCAN's least direct gap, at Γ, is weak: its Kane energy 2|p|²/m is 0.04 eV, as a mean over polarisations. The first transition at that point whose mean Kane energy is 1 eV or more lies 2.31 eV higher.", "Some polarisation reaches 1 per μm at 4.61 eV, and at 5.01 eV all of them do, a spread of 0.40 eV. The first polarisation lies at 31° from a and the last at 35° from c, 89° apart.", "Up to 12 eV, the mean ε₂, smoothed by 0.1 eV, has peaks of 3.9 at 7.4 eV, 4.0 at 8.3 eV, 3.7 at 9.5 eV and 3.3 at 10.8 eV.", "Spin–orbit coupling, which is left out, narrows the least direct gap by 0.09 eV, and may move the onsets by as much.", "The remaining notes are on the crystal's structure and ground state.", "The crystal's relaxation moved far from the starting structure."]}, "run_times": {"this_property": ["HSE06 single point with band energies (12 atoms, 45 k-points, bands at 8 k-points): 17 s on 16 vCPUs (AMD EPYC).", "r²SCAN single point with independent-particle optics, 2 runs (12 atoms, 96 k-points): 18 s (1 k-point for the optics, 30 empty bands) and 2.9 min (48 empty bands, k·p interpolation between the k-points) on 4 vCPUs (AMD EPYC).", "Together these used 17 vCPU-minutes."]}}